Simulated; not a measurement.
{"formula": "LaPdF6", "space_group": "P-1", "property": "band gap", "method": {"name": "HSE06, without phonons or spin–orbit coupling", "program": "dft", "known_error": "In our one test on a magnet of a 4d or 5d metal HSE06's gap was about 2 eV wider than the measured one, and in 44 magnetic insulators of 3d metals it missed by 0.7 eV on average."}, "notes": ["Whether the gap is direct is judged in the zone of the magnetic cell, which is twice as large as the crystal's primitive cell and folds its bands.", "Excitations within a partly filled d shell can absorb light far below this gap.", "The remaining notes are on the crystal's structure and ground state.", "r²SCAN can choose the wrong magnetic order, or give one to a crystal that really has none."], "caution": "The crystal's structure or ground state is in some doubt; see the notes after the results.", "structure": {"cell": {"a": 4.288, "b": 4.801, "c": 5.583, "alpha": 80.09, "beta": 73.48, "gamma": 89.87}, "sites": [["La", "1a", 0, 0, 0], ["Pd", "1h", 0.5, 0.5, 0.5], ["F", "2i", 0.1421, 0.6061, 0.772], ["F", "2i", 0.2223, 0.1691, 0.5341], ["F", "2i", 0.4336, 0.7698, 0.1549]], "relaxed_in": "r²SCAN", "starting_structure": "a calculated one from the Alexandria database"}, "values": {"band_gap_eV": 3.34, "gap_type": "indirect", "least_direct_gap_eV": 3.45, "sizes_of_the_largest_moments_within_atomic_spheres_μB": {"Pd": 0.63}}, "ground_state": {"method": "r²SCAN", "program": "dft", "energy_above_hull_meV_per_atom": 75, "band_gap_eV": 1.63, "magnetic_order": "antiferromagnetic"}, "notes_on_the_results": {"notes": ["The remaining notes are on the crystal's structure and ground state.", "The crystal's relaxation moved far from the starting structure."]}, "run_times": {"this_property": ["HSE06 single point with band energies (16 atoms, 36 k-points, bands at 7 k-points, spin-polarised): 40 s on 16 vCPUs (AMD EPYC)."]}}